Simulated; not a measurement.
{"formula": "BiCdS2Cl", "space_group": "Pnma", "property": "large polarons", "method": {"name": "r²SCAN, by Fröhlich's model and Feynman's solution of it, from the band masses, the Born charges and the vibrations at Γ", "program": "dft", "known_error": "In our tests on six simple semiconductors and halides, the electrons' coupling lay within 20% of the value that follows from measurements in five (listed by Devreese, arXiv:cond-mat/0004497) and was half of it in CuCl (whose measured phonon we took from memory), and holes, edges of d or f bands and compounds of Pb, Bi or Po weren't tested."}, "notes": ["Spin–orbit coupling is left out. Where an edge is made of the levels of Bi, other than s levels, it can change that carrier's mass severalfold, and the other values change with the mass.", "Masses are in electron masses, at the polar phonons' energy from each band edge, and α is the Fröhlich coupling. The model leaves out short-range forces, which can trap a carrier whatever its α.", "Here k is in the reciprocal vectors of the cell that is given.", "The remaining notes are on the crystal's structure and ground state.", "Without spin–orbit coupling, the gap in r²SCAN of a compound of Pb, Bi or Po can be far wider than the real one, as it is in PbTe and Bi₂Te₃.", "With spin–orbit coupling a gap in r²SCAN is usually too narrow, so it needn't be nearer the real one than the gap without."], "structure": {"cell": {"a": 9.566, "b": 3.991, "c": 12.67}, "sites": [["Bi", "4c", 0.1952, 0.25, 0.0278], ["Cd", "4c", 0.4984, 0.25, 0.7624], ["S", "4c", 0.2538, 0.25, 0.6685], ["S", "4c", 0.447, 0.25, 0.3886], ["Cl", "4c", 0.0701, 0.25, 0.3923]], "relaxed_in": "r²SCAN", "starting_structure": "a measured one from the Crystallography Open Database"}, "values": {"electron_frohlich_coupling": 1.71, "electron_polaron_binding_meV": 48, "electron_polaron_mass_m_e": 0.64, "hole_frohlich_coupling": 4.26, "hole_polaron_binding_meV": 126, "hole_polaron_mass_m_e": null, "mean_longitudinal_polar_phonon_meV": 28}, "ground_state": {"method": "r²SCAN", "program": "dft", "energy_above_hull_meV_per_atom": 0, "magnetic_order": "none"}, "notes_on_the_results": {"notes": ["ε∞ is 7.13 and ε₀ is 27.2, and 1/ε∞ − 1/ε₀, as a mean over directions, is 0.101. The longitudinal polar modes that screen most lie between 19 and 37 meV.", "Electrons, at Γ: the conductivity mass is 0.41, and α uses ⟨√m⟩² = 0.58. Summed over the polar modes, α is 1.71, and with a mean phonon of 28 meV the length √(ħ/2mω) is 15.5 Å. The polaron is bound by 48.3 meV, and its mass is 0.64. With the band's anisotropy, the coupling adds to the polaron's mass, to first order, as α = 2.32 would in a round band. By direction and band, the masses run from about 0.21 to 4.6 or more, so one mass stands for them only roughly.", "Holes, at Γ: the conductivity mass is 2.6, and α uses ⟨√m⟩² = 3.6. Summed over the polar modes, α is 4.26, and with a mean phonon of 28 meV the length √(ħ/2mω) is 6.2 Å. The polaron is bound by 126 meV, and its mass is 8.0. By direction and band, the masses run from about 1.7 to 5.4 or more, so one mass stands for them only roughly. The band is no ellipsoid, and by a rough estimate its warping could change the polaron's mass by over a fifth. So the polaron's mass counts as no value. Another valley at a point near k = (0.26, 0.31, 0), 0.14 eV further from the gap, is left out.", "Each band within 0.12 eV of an edge is calculated out to 0.4 Å⁻¹ from it, and interpolated smoothly between the calculated directions. The conductivity mass is from the carriers' mean squared speed in those bands, by Boltzmann's weights. Their kT is set to two fifths of the phonons' energy, so that a parabolic band's current would be carried at that energy.", "For the coupling and the range of masses, a band is taken as a parabola in each direction, which understates α and the polaron's mass where it flattens further out. Where it doesn't reach the phonons' energy, the parabola is fitted where it comes nearest to that, and is rough. In the coupling, a split-off band counts by its Boltzmann factor at 300 K, or is left out if it's over 0.04 eV away and flat in some direction. A polaron's mass is the conductivity mass times the factor that Feynman's whole solution gives for the ellipsoid that best fits its band."]}, "run_times": {"this_property": ["r²SCAN DFPT Γ-point phonons, permittivity and Born charges with their ground state (20 atoms, 40 k-points, further k-points of its own for the field's response): 98 s on 16 vCPUs (AMD EPYC).", "r²SCAN single point with band energies (20 atoms, 20 k-points, bands at 56 k-points): 14 s on 16 vCPUs (AMD EPYC).", "r²SCAN single point with band energies, 3 runs (20 atoms, 20 k-points, bands at 10 k-points): 19 s each on 4 vCPUs (AMD EPYC), summing to 57 s.", "Together these used 34 vCPU-minutes."]}}